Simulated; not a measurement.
{"formula": "Cs2BiInBr6", "space_group": "P2_1/c", "property": "electric field gradients and quadrupole couplings", "method": {"name": "r²SCAN+rVV10", "program": "dft", "known_error": "In our tests on 74 crystals, 83 quadrupole couplings of various elements lay typically 10% from the measured ones, and within 25% four times in five, though small ones can be far off."}, "notes": ["The gradients are for atoms at rest. Vzz is the tensor's principal value of largest size. A coupling is the size of eQVzz/h, for the isotope's tabulated quadrupole moment Q (Stone, IAEA, INDC(NDS)-0833, 2021, and for Bi arXiv:2503.19488). A site's number counts its element's sites in the structure's order. The gradients are calculated with harder PAW data than usual, which can change the gradients at elements other than Bi by about a tenth.", "Spin–orbit coupling is left out, which can move the gradients at and beside Bi and In. In our tests it moved some heavy elements' by next to nothing, and Bi's in Bi₂Se₃ by over half.", "The remaining notes are on the crystal's structure and ground state.", "The ground state's two gaps alone don't show whether spin–orbit coupling has inverted the bands.", "Without spin–orbit coupling, the gap in r²SCAN+rVV10 of a compound of Pb, Bi or Po can be far wider than the real one, as it is in PbTe and Bi₂Te₃.", "With spin–orbit coupling a gap in r²SCAN+rVV10 is usually too narrow, unless the bands are inverted, so it needn't be nearer the real one than the gap without."], "structure": {"cell": {"a": 7.873, "b": 8.494, "c": 14.175, "beta": 124.13}, "sites": [["Cs", "4e", 0.2213, 0.0694, 0.7479], ["Bi", "2a", 0, 0, 0], ["In", "2d", 0.5, 0, 0.5], ["Br", "4e", 0.1547, 0.2124, 0.4699], ["Br", "4e", 0.268, 0.685, 0.4676], ["Br", "4e", 0.301, 0.0045, 0.2412]], "relaxed_in": "r²SCAN+rVV10", "starting_structure": "a calculated one from the Alexandria database"}, "values": {"sites": {"Cs": {"Vzz_1e21_V_per_m2": 2.45, "asymmetry": 0.65, "isotope": "133Cs", "quadrupole_coupling_size_MHz": 0.203, "highest_NQR_line_MHz": 0.042}, "Bi": {"Vzz_1e21_V_per_m2": -2.78, "asymmetry": 0.27, "Vzz_axis": "towards a neighbouring Br", "isotope": "209Bi", "quadrupole_coupling_size_MHz": 28.4, "highest_NQR_line_MHz": 4.71}, "In": {"Vzz_1e21_V_per_m2": 1.22, "asymmetry": 0.31, "isotope": "115In", "quadrupole_coupling_size_MHz": 22.8, "highest_NQR_line_MHz": 3.77}, "Br1": {"Vzz_1e21_V_per_m2": 24.4, "asymmetry": 0.07, "isotope": "79Br", "quadrupole_coupling_size_MHz": 182, "highest_NQR_line_MHz": 91.0}, "Br2": {"Vzz_1e21_V_per_m2": 23.5, "asymmetry": 0.04, "isotope": "79Br", "quadrupole_coupling_size_MHz": 175, "highest_NQR_line_MHz": 87.7}, "Br3": {"Vzz_1e21_V_per_m2": 24.7, "asymmetry": 0.11, "isotope": "79Br", "quadrupole_coupling_size_MHz": 184, "highest_NQR_line_MHz": 92.4}}}, "ground_state": {"method": "r²SCAN+rVV10", "program": "dft", "energy_above_hull_meV_per_atom": 66, "magnetic_order": "none"}, "notes_on_the_results": {"notes": ["By Löwdin's projections, Bi's p orbital along the axis of Vzz holds 0.69 electrons, and the two across it 0.69 each on average. These counts move charge from anions to cations, so they compare only between sites with like neighbours, and to about 0.03 electron. In our tests an imbalance of under 0.2 electron followed the gradient poorly."]}, "run_times": {"this_property": ["r²SCAN+rVV10 single point with electric field gradients (20 atoms, 60 k-points, 800 eV cutoff): 55 s on 16 vCPUs (AMD EPYC).", "r²SCAN+rVV10 single point (20 atoms, 60 k-points): 20 s on 16 vCPUs (AMD EPYC).", "Together these used 20 vCPU-minutes."]}}